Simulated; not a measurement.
{"formula": "Ag2HgGeTe2Se2", "space_group": "Fmm2", "property": "orbital make-up of the electronic states", "method": {"name": "r²SCAN+rVV10, with Löwdin's projections of the states", "program": "our DFT code", "known_error": "In our tests on 61 crystals, our DFT code and VASP agreed within 0.05 eV on a centre and 1 point on a share nine times in ten, but another choice of orbitals often changes a share by 10 to 60% of itself, and typically moves a centre by 0.1 eV, or by 0.3 for an early metal's d and 0.7 for a metal's p."}, "notes": ["Our DFT code projects the states on free atoms' orbitals, made orthogonal by Löwdin's method, and our own script averages over energy, so counts and shares are approximate.", "A shell's centre is the mean energy of the middle 80% of its filled states, over all its element's atoms, and its marks are the means around their 10% and 90% points. Its count includes its share of the bonds, so a formally empty shell has one too.", "Energies are from the Fermi level, and states are counted down to −12 eV, or −17 for Hg 5d, Ge 4s, Ge 4p, Te 5s, Te 5p and Se 4p. A shell may have gaps between its marks, so its centre is a mean and needn't be a level. Weight in a distant band can pull a mark far out, and the centre too.", "Densities of states are of both spins, and are converged to about 5%, except beside narrow peaks and in dips. Those at the Fermi level are averaged over about 0.1 eV, so beside a steep edge they take in its tail.", "The rest of the states lies in shells that aren't named, such as most elements' outer s, or in no orbital, as between the atoms. Most metals' empty p shells aren't projected on, so their neighbours' counts and shares take in part of that weight.", "These states are calculated without spin–orbit coupling, which would split Hg 5d, Se 4p and Te 5p.", "The remaining notes are on the crystal's structure and ground state.", "r²SCAN+rVV10 puts Cu's and Ag's filled d levels too high, so such a compound's gap is typically 0.6 to 1.1 eV too narrow, and can close."], "structure": {"cell": {"a": 8.563, "b": 8.821, "c": 12.223}, "sites": [["Ag", "8b", 0.25, 0.25, 0], ["Hg", "4a", 0, 0, 0.2383], ["Ge", "4a", 0, 0, 0.7266], ["Te", "8c", 0, 0.2303, 0.8589], ["Se", "8d", 0.228, 0, 0.6128]], "relaxed_in": "r²SCAN+rVV10", "starting_structure": "a calculated one from the Open Quantum Materials Database"}, "values": {"filled_shells": {"Ag 4d": {"electrons_per_atom": 9.8, "centre_eV": -3.97, "lower_mark_eV": -4.9, "upper_mark_eV": -2.2}, "Hg 5d": {"electrons_per_atom": 10.0, "centre_eV": -7.18, "lower_mark_eV": -7.4, "upper_mark_eV": -6.5}, "Ge 4s": {"electrons_per_atom": 1.4, "centre_eV": -9.95, "lower_mark_eV": -14.2, "upper_mark_eV": -6.2}, "Ge 4p": {"electrons_per_atom": 2.3, "centre_eV": null, "lower_mark_eV": null, "upper_mark_eV": -2.4}, "Te 5s": {"electrons_per_atom": 1.8, "centre_eV": -11.52, "lower_mark_eV": -12.2, "upper_mark_eV": -6.3}, "Te 5p": {"electrons_per_atom": 4.5, "centre_eV": -2.84, "lower_mark_eV": -5.9, "upper_mark_eV": -0.6}, "Se 4p": {"electrons_per_atom": 4.7, "centre_eV": -3.25, "lower_mark_eV": -6.1, "upper_mark_eV": -1.0}}, "states_at_the_fermi_level_per_eV_per_atom": 0.013, "mean_states_per_eV_per_atom_in_ranges_from_the_fermi_level": {"−1.5 to 0 eV": 0.49, "−0.3 to 0 eV": 0.18, "0 to 0.3 eV": 0.009, "0 to 1.5 eV": 0.19}, "shares_at_the_fermi_level_percent": {"Te 5p": 70, "Ag 4d": 15, "Se 4p": 10, "Hg 5d": 1, "Ge 4p": 1, "Ge 4s": 1, "the rest": 4}, "states_at_the_fermi_level_per_eV_per_atom_of_its_element": {"Ag 4d": 0.008, "Hg 5d": 0.001, "Ge 4s": 0.001, "Ge 4p": 0.001, "Te 5s": 0.0, "Te 5p": 0.037, "Se 4p": 0.005}}, "ground_state": {"method": "r²SCAN+rVV10", "program": "our DFT code", "energy_above_hull_meV_per_atom": 43, "magnetic_order": "none"}, "notes_on_the_results": {"notes": ["Part of Ge 4p lies far down, among the s bands, which pull its lower mark down to −12.8 eV, and can pull its centre too, which comes out at −5.51 eV, so neither is given as a value.", "Within 1.5 eV of the Fermi level the density of states, per eV and atom and averaged over about 0.1 eV, is highest (0.73) at the lower end of that range. Within 1.5 eV of the Fermi level it is lowest (0.005) at +0.10 eV."]}, "run_times": {"this_property": ["Our DFT code, r²SCAN+rVV10 single point with density of states (8 atoms, 7×7×7 k-mesh, 12×12×12 k-mesh for the density of states): 55 s on 16 vCPUs (AMD EPYC)."]}}